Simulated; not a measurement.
{"formula": "Sc2SbS", "space_group": "R3m", "property": "optical response and colour of a metal", "method": {"name": "r²SCAN", "program": "dft", "known_error": "In our tests on 21 metals, its reflectance near 633 nm missed the measured one by 4 percentage points in the median, but by 19 to 28 in copper, TiN and AuAl₂, and in an earlier test by 38 in VN."}, "notes": ["The spectrum is that of independent particles, without local fields or spin–orbit coupling. The free electrons' damping isn't calculated, but taken as 0.1 eV. The transitions between bands are smeared by 0.1 eV, and their lifetimes, which would smooth peaks and dips, are left out.", "A reflectance is a flat surface's at normal incidence, and the colour is that of its mirror reflection in daylight. They and ε are means over polarisations. The film is free-standing and has that mean ε, and the sunlight is AM1.5G. The sphere is far smaller than the wavelength, and a value for a range is a mean over photon energy.", "The lowest plasmon is taken as the first energy at which ε₁ rises through zero with an ε₂ under 2, or under 5 if that zero is sharp. The strongest peak of energy loss can lie far higher. Over 8 eV ε₁ often grazes zero, so the plasmon can be many eV wide, and another zero could have counted. Its energy hasn't been tested against measurement."], "caution": "The crystal's structure or ground state is in some doubt; see the notes after the results.", "values": {"unscreened_plasma_energy_of_free_electrons_eV": 3.0, "least_unscreened_plasma_energy_over_polarisations_eV": 1.92, "polarisation_of_plasmon_and_onset": "across c", "lowest_plasmon_eV": 17.33, "interband_onset_eV": null, "reflectance_percent": {"450 nm": 40, "550 nm": 46, "633 nm": 46, "650 nm": 46}, "permittivity_at_633_nm": {"ε1": 4.2, "ε2": 15}, "interband_ε2": {"0.5 eV": 11, "0.75 eV": 9.5, "1 eV": 9.0, "1.25 eV": 17, "1.5 eV": 21, "2 eV": 15, "3 eV": 9.9, "5 eV": 7.1}, "colour_CIELAB": {"L*": 73, "a*": -1, "b*": 6, "C*": 6}, "sunlight_absorbed_by_an_opaque_piece_percent": 54, "daylight_through_a_10_nm_film_percent": 30, "width_of_hyperbolic_range_eV": 0.06, "absorption_of_a_small_sphere_in_water_um2_per_um3": {"400 to 700 nm": 17, "700 to 1350 nm": 4.9}, "mean_interband_ε2_from_800_to_2500_nm": 13}, "structure": {"cell": {"a": 3.821, "c": 20.301}, "sites": [["Sc", "3a", 0, 0, 0], ["Sc", "3a", 0, 0, 0.1879], ["Sb", "3a", 0, 0, 0.4268], ["S", "3a", 0, 0, 0.5972]], "relaxed_in": "r²SCAN", "starting_structure": "a calculated one from the Alexandria database"}, "ground_state": {"method": "r²SCAN", "program": "dft", "energy_above_hull_meV_per_atom": 129, "magnetic_order": "none"}, "notes_on_the_results": {"notes": ["The free electrons' plasma energy is 3.00 eV (3.4 across c and 1.9 along c). The plasmon is given for light polarised across c, where the crystal conducts best. That polarisation's ε₁ first rises through zero at 0.90 eV, but with an ε₂ of 5.6 that is too damped to count as a plasmon. The lowest zero that is sharp, or has little loss, is the plasmon at 17.33 eV.", "Up to 8 eV, the mean ε₂ of the transitions between bands has local peaks of 14 at 0.6 eV and 22 at 1.6 eV. For light polarised across c, the ε₂ of the transitions between bands is already over 1 at 0.3 eV, the lowest energy that is looked at, so no onset is given. A clear window, in which it stays under 1 just above the plasmon, is looked for only where the plasmon lies under 5 eV.", "At 633 nm, by axis, ε is 6.5 + 14i across c and −0.61 + 18i along c. Depending on the polarisation, it reflects 42% across c and 53% along c, a contrast of 11 points.", "Between 0.5 and 5 eV, a small sphere of it in water absorbs with its most prominent peak at 0.87 eV, where its cross-section for each volume is 10 μm² per μm³ and ε is −2.1 + 6.0i for the polarisation that absorbs most. By 5 eV that cross-section has risen further, to 57. The sphere's plasmon needs ε₁ near −3.5 and a small ε₂.", "From 0.39 eV to 0.45 eV the crystal is hyperbolic: ε₁ is negative for one polarisation and positive for another, and in both larger in size than ε₂. The loss matters least at 0.41 eV, where ε is −35 + 23i across c and 8.8 + 5.3i along c. Its lower end is set by the positive ε₁, and just beyond it ε is 5.0 + 6.4i along c. Its upper end is set by the negative ε₁, and just beyond it ε is −23 + 24i across c.", "The remaining notes are on the crystal's structure and ground state.", "The crystal lies 129 meV per atom above another structure of this formula, one from OQMD in space group Pnma."]}, "run_times": {"this_property": ["r²SCAN single point with independent-particle optics (4 atoms, 864 k-points, 57 bands, k·p interpolation between the k-points): 34 s on 4 vCPUs (AMD EPYC)."]}}